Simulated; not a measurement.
{"formula": "Co4Ni15Ga", "space_group": "P4/mmm", "property": "plasma frequency and Fermi velocity", "method": {"name": "r²SCAN", "program": "The DFT code and BoltzTraP2 26.3.1", "known_error": "In our tests on 28 metals, its plasma frequencies missed the measured ones by 13% in the median and were mostly too high, most of all in the magnets Fe and FeSn, at 1.7 and 2.6 times the measured."}, "notes": ["BoltzTraP2 interpolated the bands from 1600 irreducible k-points. The sums over the Fermi surface are at 300 K, without spin–orbit coupling. The plasma frequency is Drude's, unscreened. All electrons are taken to have one mean free path λ, which isn't calculated. Correlations that make electrons heavier are left out.", "These are the figures of the magnetic order that is given, and can change much with that order.", "The remaining notes are on the crystal's structure and ground state.", "r²SCAN puts the magnetic metals Cr, Fe and Co too low in energy beside many of their compounds, so one that has been made can seem unstable, most of all where that element is among its competing phases.", "r²SCAN can give a metal moments that are too large, or that the real one lacks, and can choose the wrong order."], "structure": {"cell": {"a": 3.492, "c": 17.6}, "sites": [["Co", "2g", 0, 0, 0.2014], ["Co", "2g", 0, 0, 0.4013], ["Ni", "1c", 0.5, 0.5, 0], ["Ni", "2e", 0, 0.5, 0.5], ["Ni", "2h", 0.5, 0.5, 0.2016], ["Ni", "2h", 0.5, 0.5, 0.4002], ["Ni", "4i", 0, 0.5, 0.1028], ["Ni", "4i", 0, 0.5, 0.3015], ["Ga", "1a", 0, 0, 0]], "relaxed_in": "r²SCAN", "starting_structure": "a calculated one from the Alexandria database"}, "values": {"plasma_frequency_eV": 5.22, "rms_fermi_velocity_1e5_m_per_s": 3.48, "resistivity_times_mean_free_path_1e-16_ohm_m2": 9.05, "lowest_plasma_frequency_eV": 4.63, "highest_plasma_frequency_eV": 5.5, "resistivity_times_mean_free_path_along_best_axis_1e-16_ohm_m2": 7.67, "resistivity_times_mean_free_path_along_worst_axis_1e-16_ohm_m2": 14.2, "spin_polarisation_of_current_percent": 61}, "ground_state": {"method": "r²SCAN", "program": "dft", "energy_above_hull_meV_per_atom": 22, "magnetic_order": "ferromagnetic"}, "notes_on_the_results": {"notes": ["The plasma frequency is 5.50 eV in the ab plane and 4.63 along c, with a root mean square of 5.22.", "The resistivity times λ is 7.67 × 10⁻¹⁶ Ω m² in the ab plane and 14.2 along c, with a harmonic mean of 9.05.", "The mean plasma frequency is 4.69 eV for the majority spin and 2.30 eV for the minority spin, which add in squares. In these sums the two spins have 0.15 and 0.77 states per eV and atom, with root-mean-square velocities of 7.72 and 1.67 × 10⁵ m/s. With one relaxation time, the current's spin polarisation is 61%, in favour of the majority spin."]}, "run_times": {"this_property": ["r²SCAN single point with band energies, 25 runs (20 atoms, 1,024 k-points, spin-polarised): from 62 s (bands at 132 k-points) to 2.8 min (bands at 160 k-points) on 16 vCPUs, summing to 39 min.", "BoltzTraP2, band interpolation and Boltzmann transport, 5 runs (20 atoms): from 27 s (39 bands, 56 irreducible k-points) to 64 s (42 bands, 1,600 irreducible k-points) on 4 vCPUs, summing to 3.5 min.", "Together these used 11 vCPU-hours."]}}